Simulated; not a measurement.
{"material": "amorphous As₁₅Se₅₁Te₃₄", "nominal_atomic_percent": {"As": 15.0, "Se": 51.0, "Te": 34.0}, "how_its_cells_were_made": "A learned potential (a NEP) cooled 6 melts of about 100 atoms (starting temperature 1200 K) at 0.7 K/ps, under 0.3 GPa, and another, PET-MAD, annealed them. VASP, in r²SCAN+rVV10 without spin, then relaxed each glass's atoms and volume at 0 K. The melts were cooled under a load, which was chosen to bring six trial glasses near their measured densities. So fast a quench leaves more disorder than a real glass has, and the composition may really crystallise or unmix.", "cell": "Number 5 of 6. One cell's values scatter about the glass's.", "atoms_in_the_cell": {"As": 14, "Se": 49, "Te": 33}, "structure": {"method": "A learned potential's quench, last relaxed in r²SCAN+rVV10 by our DFT code.", "cubic_cell_side_angstrom": 14.604, "positions_angstrom": {"As": [[3.63, 3.09, 11.94], [2.48, 9.29, 3.62], [10.41, 7.42, 0.1], [5.52, 5.4, 9.56], [7.44, 8.85, 11.05], [9.17, 13.02, 3.8], [9.52, 14.3, 7.23], [5.48, 12.15, 12.04], [0.73, 2.26, 0.3], [7.95, 4.53, 7.21], [2.1, 0.21, 5.9], [9.58, 2.27, 9.8], [7.04, 7.03, 1.63], [9.39, 4.14, 3.78]], "Se": [[10.9, 1.6, 7.82], [14.55, 4.84, 3.01], [5.5, 4.99, 13.14], [0.46, 8.35, 4.53], [9.94, 4.88, 9.68], [8.85, 10.71, 4.6], [14.43, 4.38, 5.91], [6.83, 4.57, 1.83], [9.33, 9.35, 13.8], [1.53, 7.64, 6.58], [14.0, 3.97, 8.22], [4.34, 7.47, 9.85], [7.51, 7.89, 8.92], [14.37, 7.23, 0.32], [2.03, 1.0, 8.17], [8.61, 13.79, 13.75], [14.24, 13.85, 1.86], [11.69, 0.17, 11.5], [7.42, 2.76, 8.8], [4.96, 10.18, 13.35], [14.32, 0.6, 5.64], [8.12, 14.53, 9.94], [9.34, 7.65, 2.24], [7.13, 11.24, 10.47], [3.25, 2.24, 5.25], [13.45, 11.32, 9.84], [4.41, 12.66, 8.37], [11.2, 5.05, 5.18], [1.41, 11.42, 13.2], [1.84, 1.37, 11.73], [3.78, 3.69, 9.59], [5.62, 5.24, 7.14], [10.18, 1.92, 3.25], [13.99, 9.98, 7.98], [14.04, 13.06, 6.57], [5.18, 0.9, 14.53], [3.71, 7.27, 1.12], [2.26, 4.07, 0.42], [13.48, 3.26, 13.68], [10.73, 12.5, 8.35], [12.21, 9.64, 6.49], [10.9, 13.78, 5.23], [10.66, 12.37, 2.0], [2.81, 10.99, 5.33], [14.25, 2.56, 2.5], [7.97, 3.01, 5.38], [1.38, 10.5, 1.81], [9.32, 5.31, 13.96], [9.83, 9.1, 11.5]], "Te": [[12.22, 5.93, 3.03], [7.72, 5.44, 11.96], [3.93, 1.9, 2.81], [8.42, 10.82, 7.14], [12.98, 13.8, 8.93], [1.68, 5.25, 12.57], [4.05, 12.23, 1.95], [12.9, 12.12, 3.2], [1.82, 6.65, 9.87], [3.81, 7.11, 13.3], [13.39, 6.33, 9.03], [13.69, 8.09, 12.64], [4.49, 0.58, 8.66], [5.36, 10.98, 4.91], [13.5, 11.59, 13.22], [4.94, 4.94, 3.54], [8.75, 1.72, 13.9], [3.22, 12.04, 10.6], [5.5, 1.09, 12.01], [11.9, 5.37, 11.16], [5.93, 13.67, 5.44], [10.98, 2.21, 0.86], [6.32, 7.39, 4.12], [1.42, 9.09, 11.47], [6.42, 0.48, 3.17], [14.36, 2.77, 11.29], [6.18, 10.8, 0.86], [10.08, 8.67, 7.79], [3.3, 13.7, 14.36], [9.7, 13.19, 11.4], [13.68, 9.34, 1.78], [2.25, 5.26, 6.05], [12.97, 14.11, 14.22]]}}, "density": {"method": "The volume that VASP's r²SCAN+rVV10 gave after the learned potential's quench.", "known_error": "It was about 4% under the measured density in 32 chalcogenide glasses and films.", "g_per_cm3": 4.87}, "thermal_conductivity": {"method": "Calculated by the harmonic theory of Allen and Feldman, in r²SCAN+rVV10 without spin, by our plane-wave PAW DFT code. That relaxed the cell's atoms again at its volume, to 0.003 eV/Å, and found its force constants by perturbation theory, at 300 eV and Γ. They were interpolated to 4×4×4 wavevectors. The long-ranged forces of the Born charges are left out in this cell, where the filled and empty levels at that k-point, which may be a defect's, lie within 0.5 eV, and the levels there are smeared by 0.05 eV. A mode's diffusivity sums its couplings to the others by the heat flux, and we gave that sum's delta function a Gaussian's standard deviation of 0.32 meV, which is four spacings of the lower half of the modes. The modes have Bose–Einstein statistics, and the structure is frozen at every temperature. Anharmonicity, the long free paths of sound waves, any electrons' heat and a film's interfaces are left out.", "known_error": "It usually reads low, and it failed its check on changes. For about 35 chalcogenide glasses and films at room temperature, it gave a median of about 0.75 of the measured value, and 0.6 to 1.15 for eight in ten. Most bulk selenides read about 0.7, as did Ge₂Sb₂Te₅, the best-measured film, while one laboratory's films and two Te-rich glasses mostly read high. It followed the changes among bulk Ge–Ga–Se glasses, but among like tellurides it did worse than assuming none. Other temperatures are unchecked, and many such glasses soften or crystallise below 600 K.", "at_300_k_w_per_m_k": 0.135, "along_x_y_and_z_at_300_k_w_per_m_k": [0.129, 0.124, 0.154], "by_temperature_w_per_m_k": {"100 K": 0.127, "150 K": 0.132, "200 K": 0.134, "250 K": 0.135, "300 K": 0.135, "400 K": 0.136, "500 K": 0.136, "600 K": 0.136}}, "run_times": ["r²SCAN+rVV10 relaxation, perturbation theory and Allen–Feldman sums in our DFT code (96 atoms): 857 s on 16 vCPUs (AMD EPYC)."]}